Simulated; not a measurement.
{"formula": "Nb6MnGa", "space_group": "Pm-3", "property": "magnetocrystalline anisotropy and orbital moments", "method": {"name": "r²SCAN with spin–orbit coupling, by second variation with a local stand-in for r²SCAN's exchange–correlation kernel in the spins' response", "program": "dft", "known_error": "We haven't tested its orbital moments against measurements."}, "notes": ["Orbital moments are means over a site's atoms, within atomic spheres, in second variation, and positive where parallel to the atom's spin.", "The finest k-mesh has 250 points, with 85 empty bands and a smearing of 0.1 eV.", "The remaining notes are on the crystal's structure and ground state.", "r²SCAN can give a metal moments that are too large, or that the real one lacks, and can choose the wrong order."], "values": {"anisotropy_constant_MJ_per_m3": null, "orbital_moments_μB": {"spins along a": {"Nb": -0.011, "Mn": -0.004}}}, "structure": {"cell": {"a": 5.159}, "sites": [["Nb", "6f", 0.2452, 0, 0.5], ["Mn", "1a", 0, 0, 0], ["Ga", "1b", 0.5, 0.5, 0.5]], "relaxed_in": "r²SCAN", "starting_structure": "a calculated one from the Alexandria database"}, "ground_state": {"method": "r²SCAN", "program": "dft", "energy_above_hull_meV_per_atom": 0, "magnetic_order": "ferrimagnetic"}, "notes_on_the_results": {"notes": ["Spin–orbit coupling is added to the collinear state by second variation. In r²SCAN the spin moments within atomic spheres are Nb −0.24, Mn 3.17 μB.", "The crystal and its order are cubic, so to second order in the coupling no direction is favoured. The fourth-order constant that is left isn't calculated. In a metal it is usually some hundredths of a MJ/m³, but can be much more where an atom has a large orbital moment."]}, "run_times": {"this_property": ["r²SCAN single point with force-theorem magnetic anisotropy (8 atoms, 250 k-points, spin-polarised): 49 s on 4 vCPUs (AMD EPYC)."]}}